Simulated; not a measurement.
{"formula": "HfFeAl", "space_group": "Amm2", "property": "plasma frequency and Fermi velocity", "method": {"name": "r²SCAN", "program": "The DFT code and BoltzTraP2 26.3.1", "known_error": "In our tests on 28 metals, its plasma frequencies missed the measured ones by 13% in the median and were mostly too high, most of all in the magnets Fe and FeSn, at 1.7 and 2.6 times the measured."}, "notes": ["BoltzTraP2 interpolated the bands from 1098 irreducible k-points. The sums over the Fermi surface are at 300 K, without spin–orbit coupling. The plasma frequency is Drude's, unscreened. All electrons are taken to have one mean free path λ, which isn't calculated. Correlations that make electrons heavier are left out.", "These are the figures of the magnetic order that is given, and can change much with that order.", "The remaining notes are on the crystal's structure and ground state.", "r²SCAN puts the magnetic metals Cr, Fe and Co too low in energy beside many of their compounds, so one that has been made can seem unstable, most of all where that element is among its competing phases.", "r²SCAN can give a metal moments that are too large, or that the real one lacks, and can choose the wrong order."], "caution": "The crystal's structure or ground state is in some doubt; see the notes after the results.", "values": {"plasma_frequency_eV": 1.83, "rms_fermi_velocity_1e5_m_per_s": 1.89, "resistivity_times_mean_free_path_1e-16_ohm_m2": 29.8, "lowest_plasma_frequency_eV": 1.18, "highest_plasma_frequency_eV": 2.33, "resistivity_times_mean_free_path_along_best_axis_1e-16_ohm_m2": 19.6, "resistivity_times_mean_free_path_along_worst_axis_1e-16_ohm_m2": 63.5}, "structure": {"cell": {"a": 8.354, "b": 5.115, "c": 8.792}, "sites": [["Hf", "4c", 0.1792, 0, 0], ["Hf", "4c", 0.3051, 0, 0.3346], ["Fe", "2a", 0, 0, 0.4987], ["Fe", "2b", 0.5, 0, 0.8356], ["Fe", "4d", 0, 0.2392, 0.2571], ["Al", "4c", 0.2406, 0, 0.6745], ["Al", "4e", 0.5, 0.2447, 0.08]], "relaxed_in": "r²SCAN", "starting_structure": "a calculated one from the Materials Project"}, "ground_state": {"method": "r²SCAN", "program": "dft", "energy_above_hull_meV_per_atom": 9, "magnetic_order": "antiferromagnetic", "kind_of_order_is_decided_in_this_method": false}, "notes_on_the_results": {"notes": ["The plasma frequency is 2.33 eV along c, 1.81 along b and 1.18 along a, with a root mean square of 1.83. On their own k-mesh, these sums have 0.56 states per eV and atom at the Fermi level.", "The resistivity times λ is 19.6 × 10⁻¹⁶ Ω m² along c, 29.5 along b and 63.5 along a, with a harmonic mean of 29.8.", "The remaining notes are on the crystal's structure and ground state.", "Learned potentials relaxed some other structures of this formula and put them higher, and DFT didn't calculate them, so one may still be lower.", "The magnetic order is undecided, since the lowest states are too close to rank with confidence.", "In its magnetic order, a distortion shifts atoms by up to 0.01 Å, which is averaged out in the structure that is given."]}, "run_times": {"this_property": ["r²SCAN single point with band energies, 10 runs (24 atoms, 256 k-points, spin-polarised): from 1.7 min (bands at 60 k-points) to 5.8 min (bands at 320 k-points) on 16 vCPUs (AMD EPYC), summing to 42 min.", "BoltzTraP2, band interpolation and Boltzmann transport, 4 runs (24 atoms, 22 bands): from 3 s (60 irreducible k-points) to 14 s (1,098 irreducible k-points) on 4 vCPUs (Intel Xeon), summing to 25 s.", "Together these used 11 vCPU-hours."]}}